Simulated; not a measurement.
{"formula": "NaInNpCl6", "space_group": "P-31c", "property": "magnetic ground state among collinear orders", "method": {"name": "r²SCAN+U (U = 1 eV on Np)", "program": "dft", "known_error": "Our tests don't give its error for the magnetic order of a compound of Np or Pu, and it can choose the wrong order, or give one to a crystal that really has none."}, "notes": ["The moments are spins alone, and a site's is that within a sphere whose radius is about 0.4 of its atom's shortest bond.", "The values with spin–orbit coupling rest on a further run, with no atom moved and the spins started along c. All the others leave it out. A small change in an actinide's spin doesn't show that the coupling matters little.", "The moments on neptunium are the spins alone, without the orbital moment, which opposes the spin and is usually as large or larger. The real moments on neptunium, and their order, may be quite different, or they may vanish."], "caution": "Some of these results are doubtful; see the notes after them.", "values": {"magnetic_order": "ferromagnetic", "kind_of_order_is_decided_in_this_method": false, "net_moment_μB_per_formula_unit": 3.0, "magnetisation_T": 0.12, "site_moments_μB": {"Np": 2.89}, "with_spin_orbit": {"sizes_of_spin_moments_μB": {"Np": 2.74}, "net_spin_moment_μB_per_formula_unit": 2.87}, "without_it_on_the_same_k_points": {"sizes_of_spin_moments_μB": {"Np": 2.89}, "net_spin_moment_μB_per_formula_unit": 3.0}, "list_of_orders": [{"order": "spins opposed in none of the Np–Np pairs at 7.09 Å and all at 7.81 Å", "energy_meV_per_magnetic_atom": -0.2}, {"order": "spins opposed in 2/3 of the Np–Np pairs at 7.09 Å and 1/3 at 7.81 Å", "energy_meV_per_magnetic_atom": -0.1}, {"order": "spins opposed in none of the Np–Np pairs at 7.09 Å and half at 7.81 Å", "energy_meV_per_magnetic_atom": 0.0}, {"order": "parallel spins", "energy_meV_per_magnetic_atom": 0}]}, "structure": {"cell": {"a": 7.087, "c": 13.314}, "sites": [["Na", "2c", "1/3", "2/3", 0.25], ["In", "2b", 0, 0, 0], ["Np", "2d", "2/3", "1/3", 0.25], ["Cl", "12i", 0.0195, 0.3737, 0.6375]], "relaxed_in": "r²SCAN+U (U = 1 eV on Np)", "starting_structure": "a calculated one from the Alexandria database"}, "ground_state": {"method": "r²SCAN+U", "program": "dft", "energy_above_hull_meV_per_atom": 120}, "notes_on_the_results": {"notes": ["By their coarse meshes of k-points, the list's energies can be several meV off.", "The magnetic order is undecided, since the lowest states are too close to rank with confidence. One of them has opposed spins and no net moment, and the values are for another. The spins lie 7.1 Å or more apart and hardly couple, so they would be paramagnetic at all but the lowest temperatures.", "This is the lowest state found from seven collinear starts. The list's distances and energies, per Np, are from rougher runs with fewer k-points, on the structure relaxed from parallel spins. With the full k-points, and relaxed only where that promised a gain, the best other state lies within 0.1 meV per Np of it. In the rougher runs, an opposed order at −0.1 meV per Np has a gap in r²SCAN+U that is 0.07 eV wider than parallel spins'. The list leaves out further states, from +0.1 up.", "The electrons with a U may settle in several states, and this is the lowest that a search found in this cell."]}}